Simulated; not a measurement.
{"formula": "Cu2FeInSe4", "space_group": "I-42m", "property": "band gap and magnetic moments under pressure", "method": {"name": "r²SCAN, from cells of slightly less and more volume with the shape and atoms relaxed, at 0 K", "program": "dft", "known_error": "In our tests of r²SCAN on nine mostly stiff crystals without moments, the gap's dE/d ln V was on average 1.0 eV from the measured one and its dE/dP 7 meV per GPa, though a soft crystal's error per GPa can be many times that, and those tests say nothing of a magnet's slopes."}, "notes": ["The remaining notes are on the crystal's structure and ground state.", "A non-collinear magnetic order, of which none was calculated, may be lower.", "r²SCAN can choose the wrong magnetic order, or give one to a crystal that really has none."], "caution": "Some of these results are doubtful; see the notes after them.", "values": {"gap_slope_with_pressure_meV_per_GPa": -8.8, "gap_slope_with_log_volume_eV": 0.59, "least_direct_gap_slope_with_log_volume_eV": 0.61, "log_moment_slope_with_log_volume": 0.17, "hydrostatic_bulk_modulus_GPa": 66.5}, "structure": {"cell": {"a": 5.689, "c": 11.306}, "sites": [["Cu", "4d", 0, 0.5, 0.25], ["Fe", "2a", 0, 0, 0], ["In", "2b", 0, 0, 0.5], ["Se", "8i", 0.2344, 0.2344, 0.133]], "relaxed_in": "r²SCAN", "starting_structure": "a calculated one from the Materials Project"}, "ground_state": {"method": "r²SCAN", "program": "dft", "energy_above_hull_meV_per_atom": 32, "band_gap_eV": 0.29, "magnetic_order": "antiferromagnetic"}, "notes_on_the_results": {"notes": ["With 1% less and more volume (steps of 0.01 in ln V), and the shape and atoms relaxed, in the same magnetic order, the pressure changes by +0.68 and −0.65 GPa, which is a bulk modulus of 66.5 GPa. Each 1% of volume changes a by 0.32% and c by 0.36%.", "The r²SCAN gap changes by −6 meV when squeezed and by +6 meV when stretched, so dE/d ln V is 0.59 eV and dE/dP is −8.8 meV per GPa.", "The least direct gap changes by −7 meV when squeezed and by +6 meV when stretched, so its dE/d ln V is 0.61 eV and its dE/dP is −9.2 meV per GPa.", "The integral of the spin density's size, which is 0.56 μB per atom, changes by −0.18% when squeezed and by +0.17% when stretched, so d ln m/d ln V is 0.17.", "A slope of under 1 eV in the volume is within the method's error, so even its sign is unsure.", "The remaining notes are on the crystal's structure and ground state.", "Calculated moments can open a gap as narrow as this crystal's in one that is really a metal, as r²SCAN's do in TaSe₂, though a real gap may also be wider."]}, "run_times": {"this_property": ["r²SCAN relaxation in a fixed cell, 7 runs (16 atoms, 120 k-points, spin-polarised): from 32 s (1 step) to 67 s (5 steps) on 16 vCPUs (AMD EPYC), summing to 5.3 min.", "r²SCAN single point with band energies, 3 runs (16 atoms, 120 k-points, bands at 142 k-points, spin-polarised): 78 s to 1.8 min each on 16 vCPUs (AMD EPYC), summing to 4.7 min.", "Together these used 2.7 vCPU-hours."]}}